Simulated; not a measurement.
{"formula": "Ba2Sr2BiSbO", "space_group": "I4mm", "property": "piezoelectric response", "method": {"name": "r²SCAN+rVV10, from the Berry phases and stresses of strained cells, the Born charges and the vibrations at Γ, at 0 K, with the response to a field in r²SCAN", "program": "dft", "known_error": "In our tests of r²SCAN on three crystals like wurtzite, d₃₃ was 2 to 20% from the measured one, and a soft crystal's coefficients, or those whose electrons' and atoms' parts largely cancel, can be much further off."}, "notes": ["The coefficients are the independent ones of one domain, in Voigt's notation, with x along a and y in the plane of a and b. e is for a held strain, and d for a free crystal. Both change sign in the inverted crystal.", "The remaining notes are on the crystal's structure and ground state.", "The ground state's two gaps alone don't show whether spin–orbit coupling has inverted the bands.", "Without spin–orbit coupling, the gap in r²SCAN+rVV10 of a compound of Pb, Bi or Po can be far wider than the real one, as it is in PbTe and Bi₂Te₃.", "With spin–orbit coupling a gap in r²SCAN+rVV10 is usually too narrow, unless the bands are inverted, so it needn't be nearer the real one than the gap without."], "caution": "Some of these results are doubtful; see the notes after them.", "structure": {"cell": {"a": 5.078, "c": 18.033}, "sites": [["Ba", "2a", 0, 0, 0], ["Ba", "2a", 0, 0, 0.3345], ["Sr", "4b", 0, 0.5, 0.1631], ["Bi", "2a", 0, 0, 0.798], ["Sb", "2a", 0, 0, 0.5322], ["O", "2a", 0, 0, 0.1591]], "relaxed_in": "r²SCAN+rVV10", "starting_structure": "a calculated one from the Open Quantum Materials Database"}, "values": {"largest_longitudinal_e_C_per_m2": 1.02, "largest_longitudinal_d_pC_per_N": 17.6, "largest_shear_d_pC_per_N": 16.2, "size_of_hydrostatic_d_pC_per_N": 10.2, "largest_longitudinal_g_mV_m_per_N": 62.8, "largest_thickness_coupling_k2_percent": 5.6, "largest_shear_thickness_coupling_k2_percent": 3.0, "largest_clamped_film_e31f_C_per_m2": 0.36, "largest_harvesting_figure_GPa": 0.46, "e_C_per_m2": {"e15": 0.02, "e31": -0.04, "e33": 1.02}, "d_pC_per_N": {"d15": 1.1, "d31": -3.7, "d33": 17.6}, "elastic_constants_GPa": {"C11": 82.7, "C12": 26.8, "C13": 21.1, "C33": 66.8, "C44": 20.3, "C66": 41.0}}, "ground_state": {"method": "r²SCAN+rVV10", "program": "dft", "energy_above_hull_meV_per_atom": 0, "magnetic_order": "none"}, "notes_on_the_results": {"notes": ["The longitudinal e is largest in size along c, at +1.02 C/m². Of that, −0.05 comes from the electrons with the atoms held, and +1.07 from the atoms' shifts, which follow the vibration at 58 cm⁻¹ (62% Ba, 16% O and 16% Bi, by kinetic energy).", "A plate's most nearly longitudinal thickness vibration has a coupling k² of up to 5.6%, with the plate's normal along c. Along it, the static permittivity with the cell held is 29.6, and the stiffness against stretching is 67 GPa. A shear thickness vibration's k² is up to 3.0%, with the normal along (x, y, z) = (0.45, 0.45, 0.77). Its motion is along (x, y, z) = (−0.49, −0.49, 0.73), with an e of 0.45 C/m² in size and a stiffness at zero field of 29.1 GPa. The static permittivity along that normal is 25.2.", "In a film that its substrate holds in the plane, the transverse coefficient e₃₁,f, which is the charge on its faces for a stretch in the plane, is up to 0.36 C/m² in size, with the film's normal along c. With that normal, e₃₁,f is −0.36 C/m² for any stretch in the plane. Of the −0.36, +0.03 comes from the electrons with the atoms held, and −0.39 from the atoms' shifts, to which the vibration at 58 cm⁻¹ (62% Ba, 16% O and 16% Bi, by kinetic energy) gives −0.45. The harvesting figure e₃₁,f²/ε is up to 0.46 GPa, with the normal along c, where the film's relative permittivity is 31.4.", "In size, the largest longitudinal d is 17.6 pC/N, along c. The largest voltage coefficient g of a plate with electrodes on its faces, which is d over the free crystal's permittivity, both along its normal, is 62.8 mV m/N, along c. The largest shear coefficient of any cut is 16.2 pC/N in size, with the field along any direction 36° from c, and the shear in a plane that contains the field. The hydrostatic coefficient, which is the polarisation that an equal pressure on all sides gives, is 10.2 pC/N in size. For a field along the polar axis, in whichever sense gives the larger result, the least of the three principal strain coefficients is −3.7 pC/N.", "Spin–orbit coupling more than halves the gap in r²SCAN+rVV10, so these values, which leave it out, may be far off."]}, "run_times": {"this_property": ["r²SCAN+rVV10 finite-difference Γ-point phonons with their ground state (7 atoms, 243 k-points): 63 s on 16 vCPUs (AMD EPYC).", "r²SCAN DFPT permittivity and Born charges with their ground state (7 atoms, 243 k-points, further k-points of its own for the field's response): 2.0 min on 16 vCPUs (AMD EPYC).", "r²SCAN+rVV10 single point with Berry-phase polarisation (7 atoms, 9×9×9 k-mesh): 31 s on 4 vCPUs (AMD EPYC).", "r²SCAN+rVV10 single point with Berry-phase polarisation, 4 runs (7 atoms, 9×9×9 k-mesh): 12 to 24 s each on 16 vCPUs (AMD EPYC), summing to 71 s.", "Together these used 70 vCPU-minutes."]}}